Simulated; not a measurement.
{"formula": "La4O4Se3", "space_group": "Amm2", "property": "Pockels effect", "method": {"name": "r²SCAN perturbation theory for χ⁽²⁾, the Raman tensors, the Born charges and the vibrations at Γ, in a clamped cell at 0 K and at low optical frequency", "program": "The DFT code, with our own scripts for combining those by Veithen, Gonze and Ghosez's formula", "known_error": "In our tests on ten bulk crystals with gaps over 1.5 eV in r²SCAN, a main entry was typically 16% from the measured one and 0.6 to 1.3 times it, but three or four times off against films of AlN and GaN, and other entries were rougher."}, "notes": ["r is in Voigt's notation, with x, y and z along a, b and c. Symmetry gives the entries that aren't listed, and all change sign in the inverted crystal.", "Each largest value is over all polarisations of the light and directions of the field. The field's sense, which isn't given, is the one that makes r positive, and its parts' signs follow that.", "A field E changes the refractive index n by −n³rE/2.", "The remaining notes are on the crystal's structure and ground state.", "The gap in r²SCAN is typically 20 to 30% too narrow, by our tests."], "values": {"largest_r_pm_per_V": 10.3, "largest_n3r_pm_per_V": 310, "largest_n3r_over_the_permittivity_along_the_field_pm_per_V": 23.4, "of_the_largest_r": {"light_polarised": "at θ = 53° from z and φ = 0° from x", "field": "at θ = 55° from z and φ = 0° from x", "electrons_part_pm_per_V": 3.36, "ions_part_pm_per_V": 6.91, "clamped_permittivity_along_the_field": 30.8, "vibrations_that_give_most": [{"frequency_cm-1": 108, "part_pm_per_V": 2.3, "kinetic_energy": "77% on Se and 23% on La"}, {"frequency_cm-1": 122, "part_pm_per_V": 1.92, "kinetic_energy": "66% on Se and 33% on La"}, {"frequency_cm-1": 42, "part_pm_per_V": 1.33, "kinetic_energy": "70% on Se and 26% on La"}]}, "of_the_largest_n3r": {"light_polarised": "along a", "field": "along c", "refractive_index": 3.319, "r_pm_per_V": 8.47, "electrons_part_pm_per_V": 1.56, "ions_part_pm_per_V": 6.91, "vibrations_that_give_most": [{"frequency_cm-1": 122, "part_pm_per_V": 4.94, "kinetic_energy": "66% on Se and 33% on La"}, {"frequency_cm-1": 126, "part_pm_per_V": 2.99, "kinetic_energy": "70% on Se and 30% on La"}]}, "r_pm_per_V": {"r51": 8.75, "r13": 8.47, "r33": 1.39, "r23": -0.15, "r42": -0.15}, "electrons_parts_pm_per_V": {"r51": 3.45, "r13": 1.56, "r33": 0.37, "r23": -0.07, "r42": -0.07}, "ions_parts_pm_per_V": {"r51": 5.3, "r13": 6.91, "r33": 1.02, "r23": -0.08, "r42": -0.08}, "refractive_indices_for_light_polarised": {"along a": 3.319, "along b": 2.313, "along c": 2.234}}, "structure": {"cell": {"a": 8.57, "b": 4.107, "c": 13.242}, "sites": [["La", "2a", 0, 0, 0], ["La", "2b", 0.5, 0, 0.0174], ["La", "4c", 0.2368, 0, 0.6844], ["O", "2a", 0, 0, 0.5864], ["O", "2b", 0.5, 0, 0.6148], ["O", "4c", 0.2439, 0, 0.0892], ["Se", "2a", 0, 0, 0.3105], ["Se", "4c", 0.3549, 0, 0.3568]], "relaxed_in": "r²SCAN", "starting_structure": "a measured one from the Crystallography Open Database"}, "ground_state": {"method": "r²SCAN", "program": "dft", "energy_above_hull_meV_per_atom": 0, "magnetic_order": "none"}, "notes_on_the_results": {"notes": ["The electrons' response keeps r²SCAN's own gap, which is about 2.4 eV on its k-mesh, though a mesh can miss the band edges. The cell is clamped, as above its acoustic resonances, so the part that a piezoelectric strain adds is left out.", "The ratio of n³r to the clamped permittivity along the field is largest for about the same light and field as n³r."]}, "run_times": {"this_property": ["r²SCAN DFPT Raman tensors and χ⁽²⁾ with their ground state (11 atoms, 108 k-points, 864-point k-mesh for the density and further k-points of its own for the field's response): 9.1 min on 16 vCPUs (AMD EPYC).", "r²SCAN DFPT Γ-point phonons, permittivity and Born charges with their ground state (11 atoms, 80 k-points, 605-point k-mesh for the density and further k-points of its own for the field's response): 2.4 min on 16 vCPUs (AMD EPYC).", "Together these used 3.1 vCPU-hours."]}}